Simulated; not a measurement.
{"formula": "AgNpO2(SeO3)", "space_group": "P-1", "property": "refractive index and optical absorption", "method": {"name": "r²SCAN by independent particles, moved to HSE06's gap, without excitons, local fields, phonons or spin–orbit coupling", "program": "dft", "known_error": "We have no test on magnets, and in our tests on 54 other crystals with direct gaps over 1.2 eV, it missed the refractive index measured below the gap by 3% on average."}, "notes": ["Spin–orbit coupling, which is left out, splits a partly filled f shell, and may change the gap and this spectrum markedly.", "The onsets share the error of HSE06's gap. We have no test on such magnets, and in our tests on four magnetic dioxides of actinides HSE06 missed the measured gap by 0.3 eV on average.", "Coordinates of k are in the reciprocal axes of the conventional cell.", "The remaining notes are on the crystal's structure and ground state.", "A partly filled 5f shell has several states in r²SCAN, and a calculation can end in one that is up to 0.1 eV per atom above the lowest, with another gap and another ranking of the magnetic orders.", "The ground state's moments on neptunium are the spins alone, without the orbital moments that spin–orbit coupling brings. The real moments on neptunium, and their order, may be quite different, or they may vanish.", "r²SCAN puts the filled 5f levels of neptunium too high and the empty ones too low, so the real gap may be much wider than r²SCAN's, as it was by 1.5 to 2 eV in our tests of three dioxides.", "With spin–orbit coupling a gap in r²SCAN is usually too narrow, so it needn't be nearer the real one than the gap without.", "r²SCAN can choose the wrong magnetic order, or give one to a crystal that really has none."], "caution": "The crystal's structure or ground state is in some doubt; see the notes after the results.", "structure": {"cell": {"a": 7.15, "b": 8.384, "c": 8.364, "alpha": 89.5, "beta": 77.06, "gamma": 76.93}, "sites": [["Ag", "2i", 0.1108, 0.0974, 0.1014], ["Ag", "2i", 0.1898, 0.023, 0.5042], ["Np", "2i", 0.3829, 0.2846, 0.7635], ["Np", "2i", 0.4949, 0.7579, 0.7573], ["Se", "2i", 0.0919, 0.6321, 0.6166], ["Se", "2i", 0.152, 0.715, 0.1551], ["O", "2i", 0.0858, 0.1788, 0.7746], ["O", "2i", 0.1092, 0.5161, 0.7802], ["O", "2i", 0.1481, 0.255, 0.3289], ["O", "2i", 0.1997, 0.7855, 0.6591], ["O", "2i", 0.2175, 0.8311, 0.989], ["O", "2i", 0.2612, 0.7905, 0.2899], ["O", "2i", 0.3615, 0.2631, 0.9898], ["O", "2i", 0.4102, 0.3001, 0.5376], ["O", "2i", 0.4783, 0.9823, 0.7234], ["O", "2i", 0.4957, 0.4633, 0.2184]], "relaxed_in": "r²SCAN", "starting_structure": "a measured one from the Crystallography Open Database"}, "values": {"refractive_index_at_long_wavelengths": 1.97, "electronic_permittivity": 3.88, "refractive_index_at_589_nm": 2.01, "refractive_index_at_589_nm_by_polarisation": {"at 31° from a": 1.95, "at 46° from c": 1.99, "at 45° from b": 2.08}, "birefringence_at_long_wavelengths": 0.124, "birefringence_at_589_nm": 0.13, "abbe_number": 35, "onset_of_direct_absorption_at_1_per_μm_eV": 3.93, "onset_above_band_gap_eV": 0.1, "onset_of_direct_absorption_at_10_per_μm_eV": 5.5, "direct_absorption_at_589_nm_per_μm": 0, "efficiency_of_an_ideal_solar_cell_0.5_μm_thick_by_direct_absorption_percent": 0.1}, "ground_state": {"method": "r²SCAN", "program": "dft", "energy_above_hull_meV_per_atom": 0, "magnetic_order": "ferromagnetic", "kind_of_order_is_decided_in_this_method": false}, "notes_on_the_results": {"notes": ["Every transition is moved up by 2.05 eV, which makes the least direct gap 3.85 eV, as in HSE06. That is also its band gap, to within 0.02 eV.", "The transition across r²SCAN's least direct gap, at the zone-boundary point k = (0.5, 0, 0.5), is forbidden or nearly so: its Kane energy 2|p|²/m is under 0.01 eV. No transition at that point up to 3.0 eV higher has a mean Kane energy of 1 eV.", "The polarisations' onsets lie close together: their spread, from where one reaches 1 per μm to where all do, is 0.05 eV.", "Up to 11 eV, the mean ε₂, smoothed by 0.1 eV, has peaks of 0.64 at 4.5 eV and 4.3 at 8.5 eV.", "The shift exceeds the gap that it corrects, so the strength of the absorption near the edge is uncertain. Where that absorption is strong, the index is uncertain too, even at long wavelengths. In a magnet one shift for all transitions is crude, and those within an ion's own shell, which colour many such crystals, are missing. Local fields, which are strong in a molecule or a molecular ion, would lower the index most along its bonds, and can halve the birefringence. With Np, spin–orbit coupling could lower the edge by anything from almost nothing to about 1.2 eV, and no value from this spectrum is corrected for that. If p, d or f levels of Np form a band edge, spin–orbit coupling mixes them, which can brighten a weak or forbidden transition, though not one that parity forbids. r²SCAN misplaces the f levels of Np, so the transitions from or to them are unreliable.", "The remaining notes are on the crystal's structure and ground state.", "One compound that might be among its lowest competing phases, Np₃O₄(SeO₃)₃ (from the Materials Project, space group Pbca, with 152 atoms in its primitive cell), went uncalculated, so the energy above the hull may be too low.", "The magnetic order is undecided, since the runs disagree on how the lowest states rank.", "The magnetic order is in doubt, since the runs that ranked the orders may have filled the orbitals differently.", "The ground state's band edges weren't searched for again with spin–orbit coupling, so its gap with that may be too wide."]}, "run_times": {"this_property": ["HSE06 single point with band energies, 2 runs (32 atoms, 18 k-points, bands at 6 k-points, spin-polarised): 18 to 23 min each on 32 vCPUs (AMD EPYC).", "PBEsol+U single point, 2 runs (32 atoms, 8 k-points, spin-polarised): 44 to 97 s each on 4 vCPUs.", "PBEsol+U single point (32 atoms, 8 k-points, spin-polarised): 1.9 min on 16 vCPUs (AMD EPYC).", "PBEsol+U search for the lowest filling of the orbitals (32 atoms, 8 k-points, spin-polarised, light settings): 9.8 min on 4 vCPUs (AMD EPYC).", "r²SCAN single point with independent-particle optics, with its SCF unconverged, 4 runs (32 atoms, 96 k-points, spin-polarised): from 8.1 min to 20 min (both of those: 148 empty bands) on 16 vCPUs (AMD EPYC), summing to 57 min.", "r²SCAN single point with independent-particle optics, 2 runs (32 atoms, 96 k-points, spin-polarised): 20 min (1 k-point for the optics, 95 empty bands) and 65 min (148 empty bands, k·p interpolation between the k-points) on 32 vCPUs (Intel Xeon).", "Together these used 84 vCPU-hours."]}}